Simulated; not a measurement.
{"formula": "Ag2CdSiTe3S", "space_group": "Cm", "property": "quasiparticle band gap", "method": {"name": "G₀W₀ from r²SCAN, without phonons or spin–orbit coupling, but for the values that name the coupling", "program": "dft", "known_error": "In our tests on 16 compounds of silver, whose filled d levels lie near the valence top, G₀W₀ from r²SCAN was 0.2 eV narrower than the measured gap on average."}, "notes": ["Those differ slightly, which adds to the error of any difference between the runs, and can by itself fail a check.", "For the gap with spin–orbit coupling, each band edge is moved as the coupling moves it in r²SCAN.", "The DFT code gives the quasiparticle levels, and our own scripts extrapolate them in plane waves and k-points and interpolate them onto a denser mesh of k-points.", "Coordinates of k are in the reciprocal axes of the conventional cell."], "values": {"band_gap_eV": 1.35, "gap_type": "indirect, but nearly direct", "valence_top_at": "zone-boundary point k = (1, 0, −0.5)", "conduction_bottom_at": "Γ", "least_direct_gap_eV": 1.41, "least_direct_gap_at": "Γ", "numerical_error_eV": 0.06, "quasiparticle_weight_at_valence_top": 0.77, "quasiparticle_weight_at_conduction_bottom": 0.79, "gap_between_the_same_states_in_r²SCAN_eV": 0.75, "gap_between_the_same_states_with_bare_exchange_eV": 6.4, "band_gap_with_spin_orbit_eV": 1.29, "valence_top_with_spin_orbit_at": "near k = (1, 0, −0.43)", "least_direct_gap_with_spin_orbit_eV": 1.32}, "structure": {"cell": {"a": 8.512, "b": 8.705, "c": 7.389, "beta": 124}, "sites": [["Ag", "4b", 0, 0.221, 0], ["Cd", "2a", 0.5042, 0, 0.465], ["Si", "2a", 0.0198, 0, 0.4628], ["Te", "2a", 0.6597, 0, 0.2077], ["Te", "4b", 0.1175, 0.2275, 0.7153], ["S", "2a", 0.1288, 0, 0.2621]], "relaxed_in": "r²SCAN+rVV10", "starting_structure": "a calculated one from the Open Quantum Materials Database"}, "ground_state": {"method": "r²SCAN+rVV10", "program": "dft", "energy_above_hull_meV_per_atom": 63, "band_gap_eV": 0.72, "band_gap_with_spin_orbit_eV": 0.68, "magnetic_order": "none"}, "notes_on_the_results": {"notes": ["G₀W₀ starts from r²SCAN without rVV10, whose gap on this structure is 0.75 eV.", "On 64 k-points, with the screening and the empty bands cut off at 100 eV, G₀W₀'s gap is an unconverged 1.24 eV. Extrapolating the mesh, from 32 and 64 points, changes that by +0.04 eV. Extrapolating the basis, by runs with harder PAW files and cutoffs of up to 260 eV on a coarser mesh, and by a remainder that is fitted to higher cutoffs in small cells, changes it by +0.07 eV. The numerical error is about ±0.06 eV, mostly from the basis."]}, "run_times": {"this_property": ["G₀W₀@r²SCAN quasiparticle energies with their ground state, 2 runs (8 atoms, 573 bands, 100 eV screening cutoff): 18 s (32 k-points) and 63 s (64 k-points) on 16 vCPUs (AMD EPYC).", "G₀W₀@r²SCAN quasiparticle energies with their ground state (8 atoms, 2 k-points, 573 bands, 100 eV screening cutoff): 8 s on 4 vCPUs (AMD EPYC).", "G₀W₀@r²SCAN quasiparticle energies with their ground state, 3 runs (8 atoms, 2 k-points): from 42 s (612 bands, 105 eV screening cutoff) to 9.8 min (2,219 bands, 260 eV screening cutoff) on 4 vCPUs (AMD EPYC), summing to 12 min.", "r²SCAN+rVV10 single point with band energies, 2 runs (8 atoms, 100 k-points): 9 s (bands at 2 k-points) and 20 s (bands at 23 k-points) on 4 vCPUs.", "r²SCAN single point, 2 runs (8 atoms): 10 s (45 k-points) and 25 s (180 k-points) on 4 vCPUs (AMD EPYC).", "r²SCAN single point with band energies (8 atoms, 100 k-points, bands at 178 k-points): 18 s on 16 vCPUs (AMD EPYC).", "r²SCAN single point with band energies, 2 runs (8 atoms, 100 k-points): 11 s (bands at 2 k-points) and 17 s (bands at 22 k-points) on 4 vCPUs.", "r²SCAN+SOC single point with band energies (8 atoms, 75 k-points, with a search for the band edges over many further k-points): 31 s on 16 vCPUs (AMD EPYC).", "Together these used 91 vCPU-minutes."]}}